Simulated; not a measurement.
{"formula": "NaH3As2O7", "space_group": "C2/m", "property": "spin–orbit splittings at the band edges", "method": {"name": "r²SCAN with spin–orbit coupling", "program": "dft", "known_error": "In our tests on 11 semiconductors with no atom heavier than tellurium, r²SCAN's split-off energies were typically 5% under the measured ones (in Carrier and Wei, arXiv:cond-mat/0403409), while its gaps are usually too narrow, and its spin splittings have had only one test against measurement (Sakano et al., arXiv:1205.3005)."}, "notes": ["The bands, and so the gap, were made self-consistent with spin–orbit coupling, with no atom moved.", "The crystal has an inversion, which with time reversal keeps every level twofold, so no band's spins are split.", "Coordinates of k are in the reciprocal axes of the conventional cell.", "The remaining notes are on the crystal's structure and ground state.", "The gap in r²SCAN is typically 20 to 30% too narrow, by our tests."], "values": {"r²SCAN_gap_without_the_coupling_eV": 4.26, "r²SCAN_gap_with_the_coupling_eV": 4.27, "valence_top_at": "zone-boundary point k = (0, 0, 0.5)", "conduction_bottom_at": "Γ", "valence_spin_splitting_meV": 0, "valence_spin_splitting_coefficient_α_eV_Å": 0, "conduction_spin_splitting_meV": 0, "conduction_spin_splitting_coefficient_α_eV_Å": 0}, "structure": {"cell": {"a": 11.501, "b": 9.271, "c": 6.007, "beta": 115.65}, "sites": [["Na", "4g", 0, 0.1784, 0], ["H", "4i", 0.319, 0, 0.6856], ["H", "8j", 0.1409, 0.1574, 0.5489], ["As", "4h", 0, 0.3482, 0.5], ["As", "4i", 0.2869, 0, 0.0511], ["O", "4i", 0.1508, 0, 0.072], ["O", "4i", 0.2463, 0, 0.737], ["O", "4i", 0.4105, 0, 0.5491], ["O", "8j", 0.0905, 0.2234, 0.4157], ["O", "8j", 0.1167, 0.3491, 0.8397]], "relaxed_in": "r²SCAN", "starting_structure": "a guess, made by putting other elements into another crystal's structure, and relaxing or resizing it with learned potentials"}, "ground_state": {"method": "r²SCAN", "program": "dft", "energy_above_hull_meV_per_atom": 0, "magnetic_order": "none"}, "notes_on_the_results": {"notes": ["Without the coupling, neither edge is a threefold level that lies clear of the other bands, so no split-off energy is given."]}, "run_times": {"this_property": ["r²SCAN+SOC single point with band energies (26 atoms, 32 k-points, with a search for the band edges over many further k-points): 9 s on 16 vCPUs (AMD EPYC)."]}}